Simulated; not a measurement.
{"layers_of": "CO", "formula": "CO", "series": "Only the coverage changes.", "face": "NiAl(110)", "about": "Part of a network of reactions for the thermal atomic layer deposition of NiAl on itself. The slab was cut from the crystal at rev-vdW-DF2's lattice (a = 2.881 Å), and is 6.2 Å thick, with its lowest 50% of atoms held and Al and Ni outermost. In rev-vdW-DF2 it had the lowest surface energy of 8 endings of 5 low-index faces that aren't polar, each in its smallest cell, at chemical potentials midway between those of the film's equilibria with its two neighbouring solids. In rev-vdW-DF2's tests of this slab with Cl, CO and an adatom, a finer k-mesh than the energies' moved an energy of adsorption by up to 0.02 eV (1.2%), a wider cell (where the site was the same) by 0.01 eV (1.1%), and more held layers by 0.04 eV (2.9%), where the percentages are of those energies' mean size.", "method": "Plane-wave PAW DFT in our DFT code. rev-vdW-DF2 made the structures and vibrations, from starts that learned potentials proposed, and r²SCAN+rVV10, optB88-vdW and RPBE are single points on those structures. optB88-vdW is close kin to rev-vdW-DF2, so their agreement shows little. RPBE has no dispersion, so it binds large fragments too weakly, to the slab and to each other. A star marks what is adsorbed. Energies are electronic, with no zero-point energy unless they say so. PET-MAD ran with D3 dispersion. The slab is Al32Ni32, with its lowest 32 atoms held, in a cell of 0.94 nm² by 22.5 Å, with a dipole correction. Its k-mesh is 2×2 shifted for structures and 3×3 for energies, which are extrapolated from a Gaussian smearing of 0.2 eV. Each energy had a search for lower electronic states. rev-vdW-DF2's also tested for a magnet, and the other methods have spin only where it found one. Each layer is the lowest that was found with every copy whole and touching the slab, and with no atom of the slab over about 1.8 Å from its site. It has to repeat with the cell, so an order that doesn't fit is missed. Copies may not come within bonding distance, of about 1.25 single bonds, except by metal, Si or B atoms, or as bare P. Nothing here tests a layer against breaking up, or against a compound of the film.", "known_errors": ["Against 9 binding energies of H, O and small molecules on Ru, Rh and Ir, derived from measurements, the mean absolute error was 0.33 eV (29% of the mean size) in rev-vdW-DF2, 0.49 (43%) in r²SCAN+rVV10, 0.33 (29%) in optB88-vdW and 0.29 (25%) in RPBE. In rev-vdW-DF2, all of them were too strong. RPBE's error is mostly that of NH₃ and two alkanes, which it binds too weakly or not at all. In rev-vdW-DF2, 7 differences between them of over 0.2 eV (0.61 on average) were 25% off, and 100% had the right sign. So rev-vdW-DF2 missed our pass mark (0.2 eV and 25%, with differences under 50% off and 85% right in sign). Trends between faces are barely tested. No measured case had a halogen, a precursor or a large ligand, or was on Mo or a compound.", "Against the 7 densest layers seen in vacuum on Ru and Rh, the mean absolute error was 0.10 of a layer (17% of the mean size) in rev-vdW-DF2, 0.14 (23%) in r²SCAN+rVV10, 0.10 (17%) in optB88-vdW and 0.08 (14%) in RPBE. Ours end where one more molecule binds by under 30 kT, partly at assumed temperatures, and Cl's and Br's were 56% and 31% too dense in rev-vdW-DF2, though slow sticking may limit the measured ones. Against 2 measured falls of binding with coverage on Ru, the mean absolute error was 0.18 eV (41% of the mean size) in rev-vdW-DF2, 0.15 (34%) in r²SCAN+rVV10, 0.18 (40%) in optB88-vdW and 0.07 (16%) in RPBE. So rev-vdW-DF2 met our pass mark (20% in the layers, and 0.2 eV and 50% in the falls). No measured case was of a large ligand, or on Mo or a compound.", "For 42 random fragments and faces, a search twice as long from another seed differed by 0.010 eV a copy on average over 216 counts (4% of their mean change with coverage), and 0.24 at worst, where no atom of the slab had moved by over 0.8 Å. Where one had, it was 0.037 eV a copy on average over 69 counts (11% of their mean change with coverage), and 0.23 at worst.", "In 54 random cases with no spin in the narrower cells, VASP's r²SCAN+rVV10 gave the changes in a copy's mean energy with coverage within 0.011 eV of this program's on average (2.4% of their mean size), and 0.05 eV at worst."], "search": "At each count the learned potential PET-MAD began 64 to 96 relaxations, of ordered and random arrangements and of changes to the lowest. Another learned potential also ranked the lowest, with short anneals. DFT relaxed up to 4 of each count, and a lower one may exist.", "reaction": "CO(g) → CO*", "how_to_read": "A further copy's energy is the mean for those added since the row before. Structures have z from the clean slab's highest atom. Only the last listed copy vibrates, with everything else still, and it needn't be a typical one.", "clean_face_in_rev-vdW-DF2": {"sides_Å": [[9.98, 0.0], [-3.33, 9.41]], "repeats_of_its_smallest_cell": 8, "work_function_eV": 4.89, "highest_atoms_Å": "Al 5.82 4.70 -2.10; Al 0.83 4.70 -2.10; Al 4.16 2.35 -2.10; Al 7.48 0.00 -2.10; Al 9.15 2.35 -2.10; Al 2.49 0.00 -2.10; Al 2.49 7.06 -2.10; Al 7.48 7.06 -2.10; Ni 4.99 7.06 -2.13; Ni 0.00 7.06 -2.13; Ni 3.33 4.70 -2.13; Ni 6.65 2.35 -2.13; Ni 8.32 4.70 -2.13; Ni 1.66 2.35 -2.13; Ni 4.99 0.00 -2.13; Ni 9.98 0.00 -2.13; Al 4.16 5.88 0.00; Al -0.83 5.88 0.00; Al 2.49 3.53 0.00; Al 5.82 1.18 0.00; Al 7.48 3.53 0.00; Al 0.83 1.18 0.00; Al 0.83 8.23 0.00; Al 5.82 8.23 0.00; Ni 6.65 5.88 -0.18; Ni 1.66 5.88 -0.18; Ni 4.99 3.53 -0.18; Ni 8.32 1.18 -0.18; Ni 0.00 3.53 -0.18; Ni 3.33 1.18 -0.18; Ni 3.33 8.23 -0.18; Ni -1.66 8.23 -0.18"}, "layers": [{"copies": 1, "per_nm²": 1.1, "each_further_copy_eV": {"rev-vdW-DF2": -1.29, "r²SCAN+rVV10": -1.47, "optB88-vdW": -1.23, "RPBE": -0.92, "range": "0.55 eV, 45% of their mean size (0.24 eV without RPBE)", "signs": "agree"}, "in_rev-vdW-DF2": {"copies_by_their_bonds": {"C to 1 Ni": 1}, "bonds_to_the_slab_Å": {"C–Ni": "1.77"}, "mean_bader_charge_e": -0.26, "work_function_eV": 4.99, "largest_move_of_a_slab_atom_Å": 0.21, "the_last_copy's_wavenumbers_cm-1": "52 58 378 383 407 1984", "structure_Å": "C 4.97 3.53 1.80; O 4.96 3.53 2.96"}}, {"copies": 4, "per_nm²": 4.3, "each_further_copy_eV": {"rev-vdW-DF2": -1.29, "r²SCAN+rVV10": -1.46, "optB88-vdW": -1.24, "RPBE": -0.91, "range": "0.55 eV, 45% of their mean size (0.22 eV without RPBE)", "signs": "agree"}, "mean_of_all_copies_eV": {"rev-vdW-DF2": -1.29, "r²SCAN+rVV10": -1.47, "optB88-vdW": -1.24, "RPBE": -0.92}, "in_rev-vdW-DF2": {"copies_by_their_bonds": {"C to 1 Ni": 4}, "bonds_to_the_slab_Å": {"C–Ni": "1.76"}, "to_the_nearest_other_copy_Å": "4.04", "mean_bader_charge_e": -0.25, "work_function_eV": 5.25, "largest_move_of_a_slab_atom_Å": 0.24, "the_last_copy's_wavenumbers_cm-1": "51 53 376 387 409 1983", "structure_Å": "C 4.99 3.53 1.82; O 4.99 3.53 2.98; C 8.33 1.17 1.82; O 8.35 1.16 2.98; C -1.66 8.24 1.82; O -1.66 8.24 2.98; C 1.68 5.87 1.82; O 1.70 5.86 2.98"}}, {"copies": 6, "per_nm²": 6.4, "each_further_copy_eV": {"rev-vdW-DF2": -1.24, "r²SCAN+rVV10": -1.41, "optB88-vdW": -1.2, "RPBE": -0.79, "range": "0.62 eV, 53% of their mean size (0.21 eV without RPBE)", "signs": "agree"}, "mean_of_all_copies_eV": {"rev-vdW-DF2": -1.27, "r²SCAN+rVV10": -1.45, "optB88-vdW": -1.23, "RPBE": -0.88}, "in_rev-vdW-DF2": {"copies_by_their_bonds": {"C to 1 Ni": 6}, "bonds_to_the_slab_Å": {"C–Ni": "1.77"}, "to_the_nearest_other_copy_Å": "3.12 to 3.13", "mean_bader_charge_e": -0.25, "work_function_eV": 5.42, "largest_move_of_a_slab_atom_Å": 0.27, "the_last_copy's_wavenumbers_cm-1": "51 94 377 405 410 1985", "structure_Å": "C 8.19 0.97 1.81; O 8.13 0.86 2.96; C 1.81 6.07 1.81; O 1.89 6.17 2.96; C -0.12 3.61 1.85; O -0.18 3.65 3.00; C 4.82 3.35 1.81; O 4.73 3.25 2.96; C -1.55 8.46 1.81; O -1.49 8.58 2.96; C 6.68 5.86 1.85; O 6.69 5.86 3.00"}}, {"copies": 8, "per_nm²": 8.5, "each_further_copy_eV": {"rev-vdW-DF2": -1.12, "r²SCAN+rVV10": -1.31, "optB88-vdW": -1.08, "RPBE": -0.55, "range": "0.76 eV, 75% of their mean size (0.23 eV without RPBE)", "signs": "agree"}, "mean_of_all_copies_eV": {"rev-vdW-DF2": -1.23, "r²SCAN+rVV10": -1.41, "optB88-vdW": -1.19, "RPBE": -0.79}, "in_rev-vdW-DF2": {"copies_by_their_bonds": {"C to 1 Ni": 8}, "bonds_to_the_slab_Å": {"C–Ni": "1.77"}, "to_the_nearest_other_copy_Å": "2.92", "mean_bader_charge_e": -0.25, "work_function_eV": 5.56, "largest_move_of_a_slab_atom_Å": 0.24, "the_last_copy's_wavenumbers_cm-1": "63 135 373 403 421 1984", "structure_Å": "C 5.19 3.39 1.81; O 5.30 3.31 2.96; C 6.45 6.03 1.81; O 6.34 6.10 2.96; C 3.12 1.32 1.81; O 3.01 1.40 2.96; C 8.11 1.32 1.81; O 8.01 1.40 2.96; C 1.47 6.02 1.81; O 1.37 6.09 2.96; C -1.46 8.09 1.81; O -1.35 8.01 2.96; C 0.20 3.39 1.81; O 0.30 3.31 2.96; C 3.52 8.09 1.81; O 3.63 8.02 2.96"}}, {"copies": 9, "per_nm²": 9.6, "each_further_copy_eV": {"rev-vdW-DF2": -0.35, "r²SCAN+rVV10": -0.43, "optB88-vdW": -0.38, "RPBE": 0.28, "range": "0.71 eV, 197% of their mean size (0.08 eV without RPBE)", "signs": "differ, but only by RPBE's"}, "mean_of_all_copies_eV": {"rev-vdW-DF2": -1.14, "r²SCAN+rVV10": -1.3, "optB88-vdW": -1.1, "RPBE": -0.67}, "in_rev-vdW-DF2": {"copies_by_their_bonds": {"C to 1 Ni": 8, "C to 1 Al": 1}, "bonds_to_the_slab_Å": {"C–Al": "2.03", "C–Ni": "1.77"}, "to_the_nearest_other_copy_Å": "2.90 to 2.93", "mean_bader_charge_e": -0.28, "work_function_eV": 5.57, "largest_move_of_a_slab_atom_Å": 0.23, "the_last_copy_is_bonded": "C to 1 Al", "the_last_copy's_wavenumbers_cm-1": "74 113 254 337 376 2010", "structure_Å": "C 3.46 8.10 1.81; O 3.52 8.03 2.96; C 1.29 6.18 1.75; O 1.08 6.35 2.88; C -0.39 3.76 1.76; O -0.62 3.89 2.88; C 3.69 0.87 1.75; O 3.90 0.70 2.88; C 8.47 1.09 1.81; O 8.55 1.04 2.96; C 6.50 5.95 1.81; O 6.42 5.99 2.96; C 5.41 3.27 1.75; O 5.65 3.12 2.88; C -1.78 8.33 1.81; O -1.84 8.39 2.96; C 2.51 3.54 2.09; O 2.53 3.54 3.24"}}, {"copies": 10, "per_nm²": 10.7, "each_further_copy_eV": {"rev-vdW-DF2": -0.38, "r²SCAN+rVV10": -0.48, "optB88-vdW": -0.4, "RPBE": 0.38, "range": "0.86 eV, 210% of their mean size (0.10 eV without RPBE)", "signs": "differ, but only by RPBE's"}, "mean_of_all_copies_eV": {"rev-vdW-DF2": -1.06, "r²SCAN+rVV10": -1.22, "optB88-vdW": -1.03, "RPBE": -0.57}, "in_rev-vdW-DF2": {"copies_by_their_bonds": {"C to 1 Ni": 8, "C to 1 Al": 2}, "bonds_to_the_slab_Å": {"C–Al": "2.02", "C–Ni": "1.77 to 1.78"}, "to_the_nearest_other_copy_Å": "2.85 to 2.94", "mean_bader_charge_e": -0.3, "work_function_eV": 5.58, "largest_move_of_a_slab_atom_Å": 0.24, "the_last_copy_is_bonded": "C to 1 Al", "the_last_copy's_wavenumbers_cm-1": "105 122 263 343 378 2001", "structure_Å": "C 6.40 6.03 1.81; O 6.28 6.11 2.96; C 3.55 8.05 1.81; O 3.66 7.96 2.96; C 0.83 1.17 2.08; O 0.82 1.16 3.22; C -1.43 7.96 1.75; O -1.31 7.82 2.89; C 7.99 1.31 1.75; O 7.81 1.37 2.89; C 5.37 3.34 1.75; O 5.56 3.25 2.88; C 1.36 6.17 1.75; O 1.22 6.33 2.88; C -0.41 3.81 1.72; O -0.64 3.97 2.85; C 3.73 0.88 1.72; O 3.96 0.72 2.84; C 2.55 3.60 2.08; O 2.59 3.66 3.22"}}, {"copies": 12, "per_nm²": 12.8, "each_further_copy_eV": {"rev-vdW-DF2": -0.29, "r²SCAN+rVV10": -0.4, "optB88-vdW": -0.3, "RPBE": 0.56, "range": "0.96 eV, 248% of their mean size (0.11 eV without RPBE)", "signs": "differ, but only by RPBE's"}, "mean_of_all_copies_eV": {"rev-vdW-DF2": -0.93, "r²SCAN+rVV10": -1.08, "optB88-vdW": -0.91, "RPBE": -0.38}, "in_rev-vdW-DF2": {"copies_by_their_bonds": {"C to 1 Ni": 8, "C to 1 Al": 4}, "bonds_to_the_slab_Å": {"C–Al": "2.01", "C–Ni": "1.77"}, "to_the_nearest_other_copy_Å": "2.84 to 2.86", "mean_bader_charge_e": -0.32, "work_function_eV": 5.6, "largest_move_of_a_slab_atom_Å": 0.19, "the_last_copy_is_bonded": "C to 1 Ni", "the_last_copy's_wavenumbers_cm-1": "147 162 391 404 424 1961", "structure_Å": "C -2.01 8.49 1.71; O -2.18 8.62 2.84; C 0.32 3.31 1.71; O 0.49 3.20 2.85; C 9.14 5.91 2.06; O 9.14 5.92 3.21; C 8.64 0.96 1.71; O 8.81 0.85 2.85; C 0.82 8.26 2.06; O 0.82 8.27 3.21; C 4.64 3.79 1.71; O 4.47 3.91 2.84; C 7.47 3.55 2.06; O 7.47 3.56 3.21; C 3.65 8.02 1.71; O 3.82 7.90 2.85; C 5.81 1.20 2.06; O 5.81 1.21 3.21; C 6.30 6.14 1.71; O 6.14 6.27 2.84; C 2.98 1.44 1.71; O 2.81 1.56 2.84; C 1.99 5.66 1.71; O 2.16 5.55 2.85"}}, {"copies": 13, "per_nm²": 13.8, "each_further_copy_eV": {"rev-vdW-DF2": 1.66, "r²SCAN+rVV10": 1.57, "optB88-vdW": 1.7, "RPBE": 2.75, "range": "1.18 eV, 61% of their mean size (0.13 eV without RPBE)", "signs": "agree"}, "mean_of_all_copies_eV": {"rev-vdW-DF2": -0.73, "r²SCAN+rVV10": -0.88, "optB88-vdW": -0.71, "RPBE": -0.14}, "in_rev-vdW-DF2": {"copies_by_their_bonds": {"C to 1 Ni": 8, "C to 1 Al": 5}, "bonds_to_the_slab_Å": {"C–Al": "2.01 to 2.05", "C–Ni": "1.77"}, "to_the_nearest_other_copy_Å": "2.47 to 2.71", "mean_bader_charge_e": -0.33, "work_function_eV": 5.6, "largest_move_of_a_slab_atom_Å": 0.2, "the_last_copy_is_bonded": "C to 1 Al", "the_last_copy's_wavenumbers_cm-1": "145 174 267 358 389 1998", "structure_Å": "C 0.78 1.29 2.05; O 0.73 1.34 3.19; C 3.65 1.14 1.68; O 3.86 1.17 2.82; C -0.38 3.81 1.68; O -0.55 3.94 2.82; C 7.00 5.65 1.69; O 7.17 5.53 2.83; C 5.39 3.34 1.68; O 5.58 3.26 2.82; C 1.55 5.79 1.69; O 1.48 5.71 2.85; C 7.97 1.52 1.67; O 7.82 1.68 2.81; C 0.70 8.08 2.09; O 0.66 8.03 3.23; C 3.15 8.55 1.68; O 3.10 8.76 2.82; C -1.75 8.13 1.70; O -1.80 8.04 2.85; C 2.57 3.46 2.04; O 2.63 3.43 3.18; C 5.69 8.31 2.03; O 5.64 8.36 3.18; C 4.24 5.89 2.05; O 4.29 5.88 3.19"}}, {"copies": 14, "per_nm²": 14.9, "each_further_copy_eV": {"rev-vdW-DF2": 1.09, "r²SCAN+rVV10": 1.13, "optB88-vdW": 1.15, "RPBE": 2.29, "range": "1.20 eV, 85% of their mean size (0.06 eV without RPBE)", "signs": "agree"}, "mean_of_all_copies_eV": {"rev-vdW-DF2": -0.6, "r²SCAN+rVV10": -0.74, "optB88-vdW": -0.58, "RPBE": 0.03}, "in_rev-vdW-DF2": {"copies_by_their_bonds": {"C to 1 Ni": 8, "C to 1 Al": 4, "C to 2 Al": 2}, "bonds_to_the_slab_Å": {"C–Al": "2.04 to 2.10", "C–Ni": "1.78 to 1.79"}, "to_the_nearest_other_copy_Å": "2.60 to 2.67", "mean_bader_charge_e": -0.4, "work_function_eV": 5.97, "largest_move_of_a_slab_atom_Å": 0.27, "the_last_copy_is_bonded": "C to 1 Al", "the_last_copy's_wavenumbers_cm-1": "170 227 240 368 398 2012", "structure_Å": "C 4.99 0.00 1.52; O 4.99 0.00 2.70; C -1.11 8.52 1.63; O -0.89 8.66 2.76; C 3.33 4.70 1.53; O 3.33 4.70 2.71; C 0.55 3.81 1.63; O 0.77 3.95 2.76; C 6.25 8.15 2.06; O 6.42 8.07 3.18; C 6.11 5.59 1.63; O 5.88 5.45 2.76; C 1.30 6.49 1.63; O 1.24 6.68 2.77; C 7.77 0.89 1.63; O 7.55 0.75 2.76; C 7.91 3.45 2.05; O 8.08 3.37 3.18; C 3.69 7.62 1.63; O 3.75 7.43 2.77; C -1.26 5.96 2.05; O -1.43 6.04 3.18; C 5.35 2.91 1.63; O 5.41 2.72 2.77; C 2.96 1.79 1.63; O 2.90 1.98 2.77; C 0.40 1.25 2.05; O 0.23 1.33 3.18"}}, {"copies": 16, "per_nm²": 17.0, "each_further_copy_eV": {"rev-vdW-DF2": 1.52, "r²SCAN+rVV10": 1.37, "optB88-vdW": 1.54, "RPBE": 2.6, "range": "1.23 eV, 70% of their mean size (0.17 eV without RPBE)", "signs": "agree"}, "mean_of_all_copies_eV": {"rev-vdW-DF2": -0.34, "r²SCAN+rVV10": -0.47, "optB88-vdW": -0.31, "RPBE": 0.35}, "in_rev-vdW-DF2": {"copies_by_their_bonds": {"C to 1 Ni": 8, "C to 1 Al": 8}, "bonds_to_the_slab_Å": {"C–Al": "2.02", "C–Ni": "1.77"}, "to_the_nearest_other_copy_Å": "2.52", "mean_bader_charge_e": -0.34, "work_function_eV": 5.68, "largest_move_of_a_slab_atom_Å": 0.15, "the_last_copy_is_bonded": "C to 1 Al", "the_last_copy's_wavenumbers_cm-1": "234 244 292 385 449 2020", "structure_Å": "C 6.66 5.90 1.63; O 6.67 5.91 2.79; C 5.01 3.55 1.64; O 5.01 3.56 2.80; C 1.67 5.89 1.63; O 1.68 5.90 2.79; C 2.52 3.54 2.03; O 2.52 3.55 3.17; C 5.83 8.25 2.03; O 5.83 8.26 3.17; C 7.50 3.55 2.04; O 7.51 3.56 3.18; C 0.84 8.25 2.03; O 0.84 8.25 3.17; C 3.34 1.19 1.64; O 3.35 1.19 2.80; C 5.84 1.20 2.03; O 5.84 1.20 3.17; C -0.82 5.89 2.03; O -0.82 5.90 3.17; C 0.85 1.19 2.03; O 0.85 1.19 3.17; C -1.65 8.24 1.63; O -1.65 8.25 2.79; C 8.33 1.20 1.64; O 8.34 1.20 2.80; C 0.02 3.54 1.63; O 0.03 3.55 2.80; C 3.34 8.25 1.64; O 3.34 8.26 2.80; C 4.17 5.90 2.03; O 4.17 5.91 3.17"}}], "denser_layers": "With 17 copies PET-MAD's relaxations left no such layer: two copies came within bonding distance (18 starts); one of the slab's atoms left its site (10 starts); a copy rose out of contact with the slab (4 starts). DFT didn't try that count. Beyond 12 in the cell further copies are unbound against CO(g) in every method, so those rows are forced packings. A real layer may saturate well before that.", "unevenness": "In rev-vdW-DF2 these counts lie above patches of a thinner and a denser layer: 13 (0.29 eV a cell). Either the copies gather into islands, or the cell or the search missed a lower arrangement.", "whether_the_methods_agree_on_further_copies": {"margin_eV": 0.05, "on_each_member's_sign": {"agree": 7, "disagree": 3}, "on_each_pair's_order": {"agree": 40, "disagree": 1, "too_close_to_tell": 4}}, "run_times": ["a search for a fragment's layers with the learned potential PET-MAD (104 atoms): 2,151 s on 16 vCPUs (AMD EPYC).", "anneals by molecular dynamics, and relaxations with a learned potential, and not DFT, 10 runs (66 to 96 atoms): 77 to 142 s each on one shared H100.", "relaxations with a learned potential, and not DFT, 10 runs (66 to 96 atoms): 1 to 4 s each on one shared H100.", "rev-vdW-DF2 relaxation of a slab in our DFT code, 37 runs (64 to 96 atoms): 23 to 148 s each on 16 vCPUs (AMD EPYC).", "rev-vdW-DF2 single point on a slab in our DFT code, with a search for lower electronic states, 12 runs (64 to 96 atoms): 11 to 205 s each on 16 vCPUs (AMD EPYC).", "r²SCAN+rVV10 single point on a slab in our DFT code, with a search for lower electronic states, 11 runs (64 to 96 atoms): 67 to 94 s each on 16 vCPUs (AMD EPYC).", "optB88-vdW single point on a slab in our DFT code, with a search for lower electronic states, 11 runs (64 to 96 atoms): 18 to 52 s each on 16 vCPUs (AMD EPYC).", "RPBE single point on a slab in our DFT code, with a search for lower electronic states, 11 runs (64 to 96 atoms): 15 to 36 s each on 16 vCPUs (AMD EPYC).", "rev-vdW-DF2 force constants of an adsorbate by finite differences in our DFT code, 10 runs (66 to 96 atoms): 98 to 121 s each on 16 vCPUs (AMD EPYC)."]}